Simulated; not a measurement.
{"material": "amorphous Sb₂₀Si₁₉Se₃₉.₆S₂₁.₄", "family": "chalcogenide glasses", "design": {"Ge": 0, "As": 0, "Sb": 20, "Si": 19, "Ga": 0, "chalcogens": {"Se": 65, "S": 35}}, "nominal_atomic_percent": {"Sb": 20, "Si": 19, "Se": 39.65, "S": 21.35}, "method": "One small cell of this glass, which a learned potential quenched from the melt. r²SCAN-D3 in the DFT code relaxed the atoms without spin, in a cell whose volume the potential had set, and HSE06 was run on the result. A gap lies between a cell's highest filled and lowest empty levels at Γ. The gap without tail states leaves about four orbitals per hundred atoms out of each band. The formation energy is from the elements' crystals, with no correction. The quench is many orders of magnitude faster than any real melt's, and the glass has no hydrogen or pores, so a deposited film may be denser or lighter. This composition may crystallise or unmix when it is really melted. In tests r²SCAN-D3 lowered the potential's resting cells by 20 to 75 meV/atom, so the potential's structures are approximate. No glass with Sb and without Ge was compared with measurements. In such selenides this potential has given Sb four Se at 2.72 Å, where measured Ge–Ga–Sb–Se glasses have three at 2.58 Å, so this network may be its artefact.", "check_against_measurements": "None of these values has been checked against measurements.", "atoms_in_the_cell": {"S": 17, "Sb": 16, "Se": 32, "Si": 15}, "shows_crystalline_order": false, "formation_energy_ev_per_atom": -0.369, "r2scan_gap_ev": 1.432, "r2scan_gap_without_tail_states_ev": 2.242, "hse06_gap_ev": 1.864, "hse06_gap_without_tail_states_ev": 2.704, "relaxation": {"converged": true, "steps": 45, "energy_change_ev": -5.157, "largest_force_left_ev_per_angstrom": 0.038}, "structure_from_the_learned_potential": {"cubic_cell_side_angstrom": 13.594, "positions_angstrom": {"S": [[11.93, 8.621, 11.622], [9.649, 12.332, 5.201], [4.352, 6.819, 10.747], [2.528, 4.988, 6.729], [1.719, 1.924, 8.438], [3.153, 2.713, 11.591], [3.146, 8.482, 6.346], [10.467, 6.653, 8.734], [10.751, 9.495, 6.723], [4.32, 1.658, 1.632], [4.947, 11.679, 1.252], [0.241, 7.226, 7.531], [0.267, 9.906, 0.305], [11.489, 7.516, 1.353], [1.038, 5.019, 9.94], [7.991, 2.32, 1.009], [5.444, 0.325, 12.347]], "Sb": [[12.968, 4.29, 0.252], [11.727, 13.555, 5.739], [10.248, 7.115, 6.312], [9.776, 3.708, 10.028], [12.092, 11.601, 9.025], [5.953, 0.977, 8.912], [0.159, 4.091, 4.528], [2.267, 13.288, 9.424], [4.114, 6.5, 1.524], [5.615, 10.769, 8.377], [3.421, 8.548, 12.152], [10.142, 2.465, 4.562], [6.451, 11.713, 11.97], [9.505, 0.709, 2.31], [8.066, 4.799, 1.794], [6.52, 6.615, 11.855]], "Se": [[5.707, 4.625, 0.744], [11.449, 4.312, 3.276], [9.077, 9.185, 3.419], [8.979, 1.465, 11.145], [5.53, 8.391, 0.221], [5.13, 6.723, 3.913], [1.379, 3.03, 1.265], [7.705, 7.338, 6.694], [2.788, 12.994, 3.951], [10.338, 10.93, 0.344], [0.887, 6.407, 13.215], [0.841, 11.796, 7.889], [4.291, 10.741, 10.745], [7.415, 4.79, 9.489], [11.203, 0.336, 8.231], [9.829, 4.686, 12.483], [11.294, 1.446, 0.532], [12.642, 3.911, 6.94], [7.732, 1.611, 7.096], [12.346, 10.437, 3.52], [5.48, 10.402, 4.522], [13.39, 2.19, 11.614], [7.773, 3.927, 4.436], [0.825, 6.606, 4.018], [12.71, 12.347, 11.47], [4.306, 12.973, 7.578], [2.003, 13.234, 13.369], [4.381, 2.537, 5.164], [7.668, 8.438, 10.309], [7.42, 12.354, 9.491], [2.528, 9.427, 2.835], [6.637, 0.128, 3.936]], "Si": [[9.549, 2.491, 13.092], [4.029, 8.656, 4.402], [6.606, 2.059, 5.174], [4.197, 13.492, 0.417], [10.877, 9.471, 2.056], [10.457, 10.386, 4.814], [0.694, 5.166, 7.855], [4.489, 0.872, 3.612], [12.932, 8.027, 13.435], [3.919, 11.231, 3.077], [12.192, 10.489, 12.651], [8.333, 6.822, 8.828], [1.757, 6.892, 6.063], [1.687, 1.866, 12.905], [1.491, 2.973, 10.249]]}}, "structure_relaxed_by_dft": {"cubic_cell_side_angstrom": 13.594, "positions_angstrom": {"S": [[11.996, 8.383, 11.734], [9.495, 11.996, 5.434], [4.694, 7.477, 11.494], [2.581, 5.351, 6.9], [1.635, 2.006, 8.39], [2.97, 2.803, 11.645], [3.274, 8.848, 6.359], [10.021, 6.054, 8.406], [10.699, 9.008, 6.651], [4.453, 1.671, 1.245], [5.17, 11.871, 1.26], [0.473, 7.589, 7.95], [13.555, 9.791, 0.586], [11.114, 7.356, 1.357], [0.79, 4.992, 10.055], [7.897, 1.848, 0.989], [5.577, 13.579, 12.08]], "Sb": [[12.716, 4.159, 0.739], [11.848, 12.593, 6.109], [9.733, 6.8, 6.084], [8.828, 2.547, 9.966], [12.324, 11.307, 9.261], [6.046, 1.753, 9.211], [0.508, 4.522, 4.599], [2.622, 13.405, 9.303], [4.518, 6.823, 1.433], [5.704, 11.722, 7.494], [4.494, 9.551, 12.822], [12.289, 1.211, 4.405], [6.338, 11.278, 11.333], [10.395, 0.158, 2.839], [8.067, 4.225, 1.606], [7.011, 6.847, 11.967]], "Se": [[5.716, 4.686, 0.589], [11.914, 4.453, 3.197], [8.778, 9.009, 3.448], [9.256, 0.426, 11.479], [6.291, 8.658, 0.903], [5.013, 6.738, 3.999], [1.265, 2.804, 1.324], [7.294, 7.421, 6.754], [2.691, 13.102, 3.597], [10.032, 10.688, 0.285], [0.755, 6.27, 0.271], [1.083, 11.605, 8.22], [4.478, 10.791, 9.622], [6.835, 5.268, 9.837], [11.373, 13.574, 8.431], [9.519, 3.913, 12.145], [11.428, 1.346, 0.738], [12.707, 4.361, 6.806], [6.671, 3.262, 7.135], [12.053, 10.215, 3.491], [5.556, 10.505, 4.324], [13.322, 1.923, 11.544], [7.754, 4.046, 4.175], [0.741, 7.113, 4.339], [12.534, 12.153, 11.683], [3.893, 13.481, 7.042], [2.075, 13.129, 13.188], [3.984, 2.997, 4.403], [8.188, 8.586, 10.308], [7.448, 13.271, 8.612], [2.606, 9.511, 2.766], [6.379, 0.469, 4.216]], "Si": [[9.511, 1.873, 13.176], [4.075, 8.759, 4.38], [6.172, 2.614, 5.027], [4.272, 13.458, 0.134], [10.558, 9.299, 2.032], [10.237, 10.076, 4.886], [0.724, 5.458, 7.996], [4.358, 1.06, 3.291], [12.796, 7.85, 0.086], [3.957, 11.345, 2.942], [12.012, 10.262, 12.76], [8.089, 6.871, 8.813], [1.824, 7.291, 6.323], [1.557, 1.777, 12.899], [1.333, 2.925, 10.238]]}}, "run_times": ["a learned potential's quench at 0.5 K/ps in LAMMPS, 4 melts to a run, 4 runs (399 to 401 atoms): 6,428 to 6,690 s each on 4 vCPUs (AMD EPYC).", "a learned potential's quench of 6 small cells in LAMMPS (80 atoms): 224 s on 4 vCPUs (AMD EPYC).", "r²SCAN-D3 relaxation, 6 runs (79 to 81 atoms): 133 to 427 s each on 16 vCPUs (AMD EPYC).", "r²SCAN-D3 single point, 6 runs (79 to 81 atoms): 7 to 15 s each on 16 vCPUs (AMD EPYC).", "HSE06 single point, 6 runs (79 to 81 atoms): 25 to 74 s each on 16 vCPUs (AMD EPYC, Intel Xeon)."]}